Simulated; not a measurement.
{"material": "amorphous SiO₂/largely crystalline HfO₂ with an oxide layer of 75% Nd and 25% In", "family": "dipole layers between amorphous silica and largely crystalline hafnia", "design": {"dopant": "In", "codopant": "Nd", "share": 75}, "added_cations_1e14_per_cm2": {"In": 1.81, "Nd": 5.44}, "method": "Learned potentials made this structure. NEP89 quenched the two films, and PET-MAD relaxed them, and then, with every mass set to 25 u, melted the middle of the stack at 5000 K, held it at 3200 K for 4.5 ps, cooled it to 1400 K in 9 ps and then to 100 K, and relaxed it. r²SCAN in our DFT code at 500 eV (PAW, Γ point, dipole correction) then relaxed it for up to 12 steps, towards 0.12 eV/Å. Atoms tagged 0 stayed where the potentials put them, and those tagged 2 moved as one body. The undoped stacks' and crystalline oxides' values were calculated beforehand in our DFT code, with the same PAW files. A threshold shift is the vacuum step of a blank, which is the same stack with a layer of HfO₂, less this stack's. The learned potential is poor for open 4f shells, so it melted La in place of Nd, and only the DFT relaxation tells the two apart. There Nd is trivalent, with its 4f electrons held in the core, so their levels are left out of the gap.", "check_against_measurements": "This method missed its check: for six elements, differences between mean shifts were 0.32 V off, where 0.25 was allowed and predicting no change gives 0.44. That supports a large change's direction, and not its size. The other quantities are unchecked. No measured shift was compared for In. No measured shift was compared for Nd.", "limits": "There is no silicon channel, gate metal or fixed charge, and the layer was put at the interface by hand. The potentials have no explicit long-range electrostatics. PET-MAD's energies favour large dipoles more than r²SCAN's do, so it probably exaggerates differences between layers. The slab's free faces can set its gap. The melt's height is fixed by an assumed volume for each oxide, which the added thickness mostly repeats.", "note": "This is one small glass. Its step scatters from glass to glass by 0.6 to 1.2 V, depending on the layer, so only the mean of many is a prediction. A state's shares are as our DFT code divides it among the atoms, and another division would give other shares.", "caution": "Some of these results are doubtful; see the notes after them.", "zero_of_the_shifts": "The blank only adds HfO₂ to HfO₂, which should shift nothing, yet its vacuum step lies 0.26 ± 0.05 V from that of the stack with no layer, for an unknown cause. So the zero of these shifts is unsure by about that much, and those from the blank were mostly more negative than the measured ones.", "threshold_shift_of_all_cells_V": {"mean": -0.506, "standard_error": 0.07, "cells": 128, "mean_from_the_stack_with_no_layer": -0.242}, "r2SCAN": {"vacuum_step_hafnia_less_silica_eV": 0.445, "slab_gap_eV": 1.773, "highest_filled_state_shares": {"O": 0.95, "Si": 0.0, "Hf": 0.04, "Nd": 0.0, "In": 0.0}, "lowest_empty_state_shares": {"O": 0.49, "Si": 0.05, "Hf": 0.0, "Nd": 0.01, "In": 0.44}, "threshold_shift_V": -1.241, "largest_force_left_eV_per_angstrom": 0.178, "dopants": {"In": {"effective_coordination_number": 3.87, "oxygen_bond_angstrom": 2.075, "share_of_its_oxygens_on_Si": 0.5, "share_of_its_oxygens_on_Hf": 0.38}, "Nd": {"effective_coordination_number": 5.32, "oxygen_bond_angstrom": 2.371, "share_of_its_oxygens_on_Si": 0.48, "share_of_its_oxygens_on_Hf": 0.52}}, "Si_O_Si_bridges": 41, "oxygens_on_one_Si": 14, "O_O_bonds": 0}, "structure_from_the_learned_potentials": {"cell_angstrom": [10.5, 10.5, 29.0], "elements": "O Si O O Si O O O Si O O O Si Si O O Si O O Si Si Si O O O O O O O Si Si O O Si O Si Si O Si O O O O O O O Si O O Si O Si O Si O Si O O O Si O O O Si O O Si Si O O O O O O Hf O O Hf O Hf O Hf O O Hf O O O O O O Hf O O Hf Hf O O Hf O Hf O O O O O O Hf Hf Hf O Hf O Hf Hf O Hf O O O O Hf O O O Hf Hf O O Hf O O O Hf O O Hf O O O Hf O O O Nd O O Nd O O Nd O O In Nd Nd O O In O O O Nd O", "tags": "11101001111001111000000001101101110011010000100011111010011010010000101122212222121121212211212111112211211111222112112211221221122212111222122111111111111111111111", "positions_angstrom": [[0.076, 8.592, 12.473], [0.463, 8.721, 10.924], [5.892, 6.05, 9.012], [5.727, 4.44, 7.176], [6.078, 8.164, 10.885], [9.86, 3.636, 5.777], [4.069, 10.345, 7.515], [5.896, 7.697, 12.378], [0.598, 1.404, 15.181], [6.917, 3.836, 9.555], [0.112, 0.522, 13.806], [3.89, 1.062, 5.173], [5.192, 7.603, 5.961], [6.13, 0.841, 10.766], [1.07, 4.75, 9.959], [3.13, 5.987, 9.181], [1.499, 6.144, 9.217], [2.062, 2.992, 5.525], [9.553, 6.292, 5.935], [6.739, 4.906, 8.334], [4.602, 10.347, 5.97], [10.162, 10.208, 6.403], [0.714, 2.523, 7.713], [4.682, 3.587, 5.089], [3.867, 2.398, 7.431], [4.074, 5.25, 14.491], [10.346, 0.673, 16.392], [0.279, 1.008, 5.605], [9.078, 2.537, 9.122], [8.463, 8.588, 9.243], [3.622, 2.554, 5.812], [1.014, 7.385, 10.172], [6.407, 9.774, 10.859], [4.746, 4.142, 13.506], [6.201, 0.14, 6.138], [4.479, 6.776, 8.804], [0.016, 9.311, 13.943], [0.5, 1.402, 10.156], [4.22, 1.172, 8.457], [3.015, 1.138, 9.526], [7.399, 4.626, 5.201], [4.439, 8.884, 5.263], [8.222, 4.952, 7.648], [5.248, 6.187, 5.166], [5.551, 1.302, 9.323], [1.017, 6.368, 7.642], [5.783, 4.693, 5.584], [9.318, 7.638, 8.27], [7.493, 7.688, 10.163], [7.901, 4.016, 13.241], [8.992, 9.128, 14.46], [1.91, 0.845, 10.646], [7.964, 2.644, 14.149], [8.778, 4.847, 6.101], [4.048, 4.217, 12.027], [7.301, 9.563, 6.64], [8.658, 9.953, 5.862], [2.274, 1.839, 11.872], [1.742, 9.775, 10.949], [10.303, 7.266, 7.026], [7.595, 1.537, 10.897], [10.142, 0.188, 7.957], [4.367, 7.405, 7.331], [8.067, 2.993, 10.31], [7.586, 9.566, 8.243], [0.325, 8.695, 6.372], [10.347, 1.604, 8.724], [0.586, 2.57, 6.097], [8.478, 3.77, 11.686], [6.732, 8.081, 6.238], [9.609, 9.278, 10.2], [4.747, 7.955, 9.925], [8.746, 9.427, 21.897], [5.246, 6.704, 22.096], [1.747, 8.178, 23.482], [6.961, 5.229, 20.34], [3.488, 1.783, 23.906], [10.493, 0.342, 22.376], [5.239, 4.175, 21.899], [10.493, 5.591, 22.383], [10.416, 5.742, 16.545], [5.248, 8.178, 23.486], [1.993, 5.177, 18.142], [0.232, 5.374, 20.175], [6.994, 0.34, 22.383], [3.567, 2.862, 19.995], [6.992, 1.78, 23.911], [6.782, 8.104, 19.245], [10.496, 9.474, 23.849], [1.744, 6.704, 22.094], [1.689, 7.808, 18.176], [8.652, 9.196, 19.709], [1.743, 1.454, 22.09], [5.288, 5.581, 18.32], [8.74, 2.927, 23.487], [1.709, 3.929, 19.774], [3.48, 0.141, 20.304], [4.304, 9.337, 14.631], [7.143, 6.458, 17.851], [8.678, 0.063, 18.223], [1.74, 2.926, 23.483], [6.999, 9.474, 23.859], [2.23, 1.274, 15.358], [1.205, 8.802, 14.831], [3.496, 7.034, 23.906], [6.951, 7.68, 16.292], [3.661, 8.183, 19.691], [5.324, 9.474, 19.752], [0.047, 6.562, 18.449], [3.408, 1.397, 18.642], [10.493, 1.779, 23.907], [3.494, 5.591, 22.381], [8.745, 6.705, 22.095], [3.461, 6.585, 18.481], [1.667, 9.174, 19.809], [8.743, 1.457, 22.094], [10.4, 1.332, 18.394], [8.762, 5.486, 18.605], [3.498, 9.476, 23.857], [10.497, 7.032, 23.91], [10.432, 8.079, 19.988], [8.605, 3.88, 19.728], [5.251, 9.425, 21.901], [5.244, 1.453, 22.097], [7.01, 10.469, 20.323], [8.747, 8.178, 23.484], [6.993, 5.59, 22.384], [6.834, 2.91, 19.289], [1.702, 2.544, 18.109], [3.493, 0.34, 22.38], [6.984, 4.222, 23.86], [1.75, 9.425, 21.896], [3.482, 5.371, 20.258], [5.24, 2.928, 23.485], [9.006, 7.913, 17.92], [7.362, 4.757, 16.546], [5.271, 4.155, 19.811], [8.735, 4.177, 21.902], [6.998, 7.03, 23.911], [1.741, 4.175, 21.9], [9.269, 4.353, 15.918], [10.486, 4.222, 23.857], [3.489, 4.225, 23.857], [4.884, 0.063, 18.098], [6.736, 2.202, 17.003], [1.796, 0.036, 18.292], [6.324, 4.488, 13.21], [5.393, 7.267, 14.624], [3.931, 7.255, 16.669], [0.348, 3.018, 15.196], [7.728, 0.511, 13.507], [7.106, 0.353, 15.61], [9.092, 2.887, 17.656], [2.356, 3.811, 11.148], [2.741, 9.197, 16.387], [3.709, 0.682, 13.582], [10.383, 2.813, 19.903], [10.473, 0.101, 20.155], [8.324, 9.33, 16.464], [4.425, 2.755, 17.421], [5.437, 1.209, 12.153], [8.828, 5.035, 14.052], [2.773, 3.727, 16.081], [4.468, 2.768, 14.346]]}, "structure_after_r2SCAN": {"cell_angstrom": [10.5, 10.5, 29.0], "elements": "O Si O O Si O O O Si O O O Si Si O O Si O O Si Si Si O O O O O O O Si Si O O Si O Si Si O Si O O O O O O O Si O O Si O Si O Si O Si O O O Si O O O Si O O Si Si O O O O O O Hf O O Hf O Hf O Hf O O Hf O O O O O O Hf O O Hf Hf O O Hf O Hf O O O O O O Hf Hf Hf O Hf O Hf Hf O Hf O O O O Hf O O O Hf Hf O O Hf O O O Hf O O Hf O O O Hf O O O Nd O O Nd O O Nd O O In Nd Nd O O In O O O Nd O", "tags": "11101001111001111000000001101101110011010000100011111010011010010000101122212222121121212211212111112211211111222112112211221221122212111222122111111111111111111111", "positions_angstrom": [[0.101, 8.513, 12.437], [0.445, 8.648, 10.89], [5.894, 6.05, 9.008], [5.727, 4.44, 7.176], [6.041, 8.157, 10.852], [9.86, 3.636, 5.777], [4.069, 10.345, 7.515], [5.813, 7.588, 12.283], [0.522, 1.482, 14.85], [6.894, 3.796, 9.512], [0.007, 0.527, 13.522], [3.89, 1.062, 5.173], [5.192, 7.603, 5.961], [6.159, 0.835, 10.707], [1.097, 4.667, 9.908], [3.137, 5.973, 9.157], [1.505, 6.087, 9.208], [2.062, 2.992, 5.525], [9.553, 6.292, 5.935], [6.739, 4.906, 8.334], [4.602, 10.347, 5.97], [10.162, 10.208, 6.403], [0.714, 2.523, 7.713], [4.682, 3.587, 5.089], [3.867, 2.398, 7.431], [3.853, 5.228, 14.237], [10.14, 0.834, 16.004], [0.279, 1.008, 5.605], [9.102, 2.571, 9.079], [8.456, 8.581, 9.24], [3.622, 2.554, 5.812], [0.971, 7.299, 10.156], [6.337, 9.768, 10.87], [4.73, 4.143, 13.416], [6.201, 0.14, 6.138], [4.479, 6.776, 8.804], [-0.196, 9.334, 13.823], [0.548, 1.438, 10.147], [4.22, 1.172, 8.457], [3.042, 1.133, 9.552], [7.399, 4.626, 5.201], [4.439, 8.884, 5.263], [8.222, 4.952, 7.648], [5.248, 6.187, 5.166], [5.584, 1.29, 9.262], [1.017, 6.368, 7.642], [5.783, 4.693, 5.584], [9.318, 7.638, 8.27], [7.463, 7.7, 10.136], [7.822, 4.178, 13.131], [8.706, 9.279, 14.137], [1.919, 0.762, 10.648], [7.895, 2.87, 14.149], [8.778, 4.847, 6.101], [4.021, 3.93, 11.957], [7.301, 9.563, 6.64], [8.658, 9.953, 5.862], [2.299, 1.657, 11.939], [1.712, 9.688, 10.787], [10.303, 7.266, 7.026], [7.668, 1.456, 10.764], [10.142, 0.188, 7.957], [4.367, 7.405, 7.331], [8.06, 2.967, 10.254], [7.586, 9.566, 8.243], [0.325, 8.695, 6.372], [10.347, 1.604, 8.724], [0.586, 2.57, 6.097], [8.428, 3.728, 11.634], [6.732, 8.081, 6.238], [9.597, 9.264, 10.19], [4.725, 7.989, 9.866], [8.479, 9.434, 21.479], [4.98, 6.711, 21.678], [1.481, 8.185, 23.064], [6.711, 5.237, 19.862], [3.222, 1.789, 23.487], [10.226, 0.348, 21.957], [4.973, 4.181, 21.481], [10.227, 5.597, 21.964], [10.405, 5.655, 16.231], [4.982, 8.184, 23.068], [1.89, 5.12, 17.764], [-0.005, 5.424, 19.746], [6.728, 0.347, 21.965], [3.239, 2.851, 19.673], [6.726, 1.786, 23.493], [6.479, 8.128, 18.864], [10.23, 9.48, 23.431], [1.478, 6.71, 21.676], [1.439, 7.788, 17.848], [8.36, 9.198, 19.322], [1.476, 1.461, 21.672], [5.017, 5.6, 17.937], [8.474, 2.933, 23.068], [1.426, 3.935, 19.394], [3.224, 0.182, 19.89], [3.94, 9.3, 14.311], [6.875, 6.434, 17.543], [8.47, -0.005, 17.78], [1.474, 2.932, 23.065], [6.733, 9.48, 23.441], [2.141, 1.311, 15.085], [0.728, 8.783, 14.956], [3.229, 7.041, 23.487], [6.583, 7.7, 15.991], [3.395, 8.228, 19.336], [5.036, 9.521, 19.333], [-0.241, 6.61, 18.061], [3.113, 1.431, 18.254], [10.226, 1.786, 23.489], [3.228, 5.597, 21.962], [8.479, 6.711, 21.677], [3.225, 6.617, 18.156], [1.377, 9.189, 19.421], [8.477, 1.464, 21.675], [10.116, 1.336, 18.0], [8.551, 5.378, 18.074], [3.232, 9.483, 23.439], [10.231, 7.038, 23.492], [10.136, 8.109, 19.596], [8.281, 3.846, 19.308], [4.985, 9.431, 21.482], [4.978, 1.46, 21.679], [6.74, 10.499, 19.887], [8.481, 8.184, 23.065], [6.727, 5.596, 21.966], [6.537, 2.91, 18.824], [1.413, 2.559, 17.718], [3.227, 0.347, 21.962], [6.717, 4.229, 23.442], [1.484, 9.432, 21.478], [3.232, 5.381, 19.875], [4.974, 2.935, 23.067], [8.672, 7.85, 17.543], [7.071, 4.812, 16.126], [4.946, 4.103, 19.361], [8.468, 4.183, 21.484], [6.731, 7.037, 23.493], [1.474, 4.182, 21.482], [9.083, 4.369, 15.716], [10.219, 4.229, 23.438], [3.223, 4.232, 23.439], [4.481, 0.021, 17.623], [6.365, 2.505, 16.431], [1.51, 0.043, 17.902], [6.251, 4.621, 13.028], [5.016, 7.293, 14.406], [3.625, 7.253, 16.322], [0.302, 3.106, 14.81], [7.802, 0.779, 13.331], [6.699, 0.464, 15.202], [8.77, 2.862, 17.241], [2.278, 3.649, 11.146], [2.521, 9.225, 16.14], [3.92, 0.855, 13.62], [10.087, 2.838, 19.488], [10.195, 0.121, 19.756], [7.856, 9.355, 16.105], [4.169, 2.926, 17.24], [5.553, 1.333, 12.085], [8.784, 5.212, 13.848], [2.44, 3.91, 15.873], [4.736, 2.856, 14.429]]}, "notes_on_the_results": {"known_limit": "Where our DFT code holds a lanthanide's 4f shell in the core, it uses pslibrary's PAW files with an added f projector. That projector was set by agreement with VASP, so a repeat in VASP isn't wholly independent. "}, "run_times": ["melt and quench of 2 cells with the learned potential PET-MAD, 64 runs (164 atoms): 2,383 to 6,488 s each on 4 vCPUs (AMD EPYC, Intel Xeon).", "r²SCAN relaxation in our DFT code, 128 runs (164 atoms): 178 to 1,226 s each on 16 vCPUs (AMD EPYC, Intel Xeon).", "HSE06 single point in our DFT code, 4 runs (164 atoms): 500 to 1,017 s each on 16 vCPUs (AMD EPYC, Intel Xeon)."]}